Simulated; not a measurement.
{"formula": "Ba4AuGa", "space_group": "P4/mmm", "property": "surface energy and work function", "of": {"face": "(1 0 1)", "termination": "half a plane of AuGa, with 2 Ba at 1.48 Å beneath it as cut"}, "method": {"name": "r²SCAN+rVV10 on a slab", "program": "dft", "known_error": "In our r²SCAN tests on four faces of Fe and Ni, work functions were 0.25 to 1.0 eV too low, and Fe's mean surface energy matched measurement; other magnets' are untested."}, "notes": ["The slab was started in the crystal's magnetic order, and no other was tried at the face.", "The surface stress is rough: in our test on one face of a metal, it went from 0.8 to 1.9 N/m with the mesh and the thickness.", "Layers, chains or molecules can stay where the learned potential left them, with forces under the limit, so the outer atoms' moves are unsure.", "The cut leaves half of one plane on each side, and a face that ends in a whole plane can have very different values.", "The cut breaks 6.2 Ba–Au (3.42 Å), 6.2 Ba–Ba (4.06 Å) and 6.2 Ba–Ga (3.45 Å) bonds per nm², for the two new faces together.", "The slab is bare and stoichiometric. A learned potential (PET-OMat) chose its cut and starting positions, from which r²SCAN+rVV10 relaxed it. A reconstruction may have been missed, and no other thickness was tried.", "The values leave out spin–orbit coupling.", "The remaining notes are on the crystal's structure and ground state.", "r²SCAN+rVV10 can give a metal moments that are too large, or that the real one lacks, and can choose the wrong order."], "caution": "Some of these results are doubtful; see the notes after them.", "values": {"surface_energy_J_per_m2": 0.62, "work_function_eV": 2.95, "tensile_surface_stress_averaged_over_directions_N_per_m": -0.2, "outer_atoms_move_out_from_slab_middle_A": {"Au": -0.6, "Ga": -0.68}}, "structure": {"cell": {"a": 4.055, "c": 15.345}, "sites": [["Ba", "2g", 0, 0, 0.375], ["Ba", "2h", 0.5, 0.5, 0.1213], ["Au", "1a", 0, 0, 0], ["Ga", "1d", 0.5, 0.5, 0.5]], "relaxed_in": "r²SCAN+rVV10", "starting_structure": "a calculated one from the Alexandria database", "slab": {"atoms": 36, "thickness_A": 11.8, "surface_cell": {"a": 8.11, "b": 15.87, "gamma": 90.0}}}, "ground_state": {"method": "r²SCAN+rVV10", "program": "dft", "energy_above_hull_meV_per_atom": 15, "magnetic_order": "ferromagnetic"}, "notes_on_the_results": {"notes": ["Those differ slightly, which adds to the error of any difference between the runs, and can by itself fail a check.", "Another cut of this face gives 0.65 J/m²."]}, "run_times": {"this_property": ["The learned potential PET-OMat, first guess at the structure, which DFT may not use (6 atoms): 9 s on 4 vCPUs (AMD EPYC).", "The learned potential PET-OMat, screening and relaxations of candidate slabs, 3 runs (at most 96 atoms): from 40 s (1 face) to 2.5 min (14 faces) on 16 vCPUs (Intel Xeon), summing to 4.0 min.", "r²SCAN+rVV10 relaxation in a fixed cell, 7 runs (spin-polarised, cell with vacuum): from 8 s (6 atoms, 81 k-points, 4 steps) to 52 min (36 atoms, 18 k-points, 28 steps) on 16 vCPUs, summing to 2.0 h.", "r²SCAN+rVV10 single point, 10 runs: from 12 s (6 atoms, 980 k-points, spin-polarised) to 16 min (36 atoms, 28 k-points, spin-polarised, cell with vacuum) on 16 vCPUs, summing to 37 min.", "r²SCAN+rVV10 single point, 2 runs (36 atoms, 28 k-points, spin-polarised, cell with vacuum): 38 to 52 min each on 32 vCPUs (Intel Xeon).", "Together these used 90 vCPU-hours.", "These runs were for 5 cuts of its faces together."]}}